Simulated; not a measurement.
{"material": "amorphous Al₀.₇Ta₀.₃O₁.₈ on 4H-SiC", "family": "amorphous insulators on GaN and silicon carbide", "design": {"channel": "4H-SiC", "host": "Al", "guest": "Ta", "share": 0.3, "nitrogen": 0}, "what": "one periodic stack of amorphous Al₀.₇Ta₀.₃O₁.₈ and 4H-SiC(0001), with two interfaces", "formula": "Al28Ta12C120H24O84Si120", "method": "Quenched from the melt with the learned potential PET-MAD, and partly relaxed in r²SCAN with the channel's inner planes held. The barriers use this stack's line-up, HSE06 edges for the channel, and dielectric-dependent PBE0 edges for the vibrating glass. The channel is two mirrored halves, whose backs are capped with hydrogen and face each other across a gap.", "check_against_measurements": {"summary": "Barriers for holes were compared with 18 photoemission values from three groups, mostly of simple oxides on GaN. A change of insulator within one group's values was 0.63 eV off, against 1.03 eV for predicting no change, but among the metal oxides alone it was hardly better than predicting no change. Barriers for electrons failed the same check (1.6 eV off, no better than no change), and oxynitrides, the interface's own dipole and the other properties are unchecked.", "properties": {"barrier for holes": {"bar": "missed, with an error in a change of 0.63 eV, where 0.5 was allowed and predicting no change gives 1.03", "least_change_taken_as_resolved": "0.65 eV"}}, "failed": {"barrier for electrons": "an error in a change of 1.63 eV, against a bar of 0.50 and 1.60 for predicting no change"}}, "known_limit": "Against 12 measured cases on GaN and SiC, ten of this method's conduction edges were within about 0.8 eV, as often high as low. MgO's was about 3 eV too low, and that of an oxide of Al and Ti 1.5 eV too high. So a change in the barrier for electrons between insulators was no better than predicting none.", "caveats": ["By our own rule, a cell is partly crystallised if its cations' strongest Bragg peak is over half a perfect crystal's. Glassy ones have 0.15 to 0.4 of it, and some lie between.", "The hybrid's gaps of these glasses can miss those of real films by about 2 eV either way. Silica's is 9.9 eV against a measured 8.9 (Afanas'ev and Stesmans, 2000), and MgO's barriers on GaN are 2.3 eV for holes and 0.1 for electrons, against a measured 1.2 and 2.8 (Supardan and colleagues, 2019)."], "against_photoemission": "This very pair wasn't compared. In the check's Al₂O₃ on 4H-SiC, the insulator's conduction edge over the channel's valence edge is 0.82 eV below one group's measured value, and the barrier for holes is 0.71 eV above one group's measured value. This design may miss by another amount.", "quench_ps": 13.8, "partly_crystallised": false, "strongest_bragg_peak_of_the_cations": 0.334, "barriers_ev": {"electrons": 1.197, "holes": 2.31}, "r2scan_gap_at_one_k_point_ev": 2.728, "largest_force_left_ev_angstrom": 0.047, "structure_from_learned_potential": {"lattice_angstrom": [[9.228, 5.328, 0.0], [-9.228, 5.328, 0.0], [0.0, 0.0, 44.63]], "sites_fractional": [["Si", 0.9983, 0.5009, 0.6139], ["Si", 0.1657, 0.8332, 0.6126], ["Si", 0.0071, 0.0048, 0.6148], ["Si", 0.1693, 0.3336, 0.6154], ["Si", 0.3344, 0.6711, 0.6146], ["Si", 0.332, 0.1666, 0.6126], ["Si", 0.5039, 0.4995, 0.6148], ["Si", 0.666, 0.8324, 0.6151], ["Si", 0.4999, 0.0013, 0.6121], ["Si", 0.6639, 0.3336, 0.6126], ["Si", 0.8359, 0.6756, 0.6158], ["Si", 0.8332, 0.1725, 0.6161], ["C", 0.1658, 0.6663, 0.6], ["C", 0.3318, 1.0, 0.5991], ["C", 0.1682, 0.1693, 0.5992], ["C", 0.3364, 0.5031, 0.6018], ["C", 0.5011, 0.8346, 0.6], ["C", 0.4982, 0.3327, 0.5993], ["C", 0.6677, 0.6673, 0.6004], ["C", 0.8355, 0.0035, 0.6026], ["C", 0.6672, 0.1683, 0.5996], ["C", 0.833, 0.5041, 0.6009], ["C", 0.0012, 0.8363, 0.5997], ["C", 0.0019, 0.3358, 0.601], ["Si", 0.1662, 0.6661, 0.5575], ["Si", 0.3327, 0.0, 0.557], ["Si", 0.1666, 0.167, 0.5574], ["Si", 0.334, 0.5006, 0.5584], ["Si", 0.5003, 0.8332, 0.5576], ["Si", 0.4994, 0.3333, 0.5572], ["Si", 0.6669, 0.6665, 0.558], ["Si", 0.8338, 0.0009, 0.5588], ["Si", 0.6672, 0.1669, 0.5574], ["Si", 0.8334, 0.5012, 0.5579], ["Si", 0.9998, 0.8338, 0.5576], ["Si", 0.0004, 0.3336, 0.5582], ["C", 0.1667, 0.5, 0.5436], ["C", 0.3333, 0.8333, 0.5436], ["C", 0.1667, 1.0, 0.5436], ["C", 0.3333, 0.3333, 0.5436], ["C", 0.5, 0.6667, 0.5436], ["C", 0.5, 0.1667, 0.5436], ["C", 0.6667, 0.5, 0.5436], ["C", 0.8333, 0.8333, 0.5436], ["C", 0.6667, 1.0, 0.5436], ["C", 0.8333, 0.3333, 0.5436], ["C", 0.0, 0.6667, 0.5436], ["C", 0.0, 0.1667, 0.5436], ["Si", 0.1667, 0.5, 0.5012], ["Si", 0.3333, 0.8333, 0.5012], ["Si", 0.1667, 1.0, 0.5012], ["Si", 0.3333, 0.3333, 0.5012], ["Si", 0.5, 0.6667, 0.5012], ["Si", 0.5, 0.1667, 0.5012], ["Si", 0.6667, 0.5, 0.5012], ["Si", 0.8333, 0.8333, 0.5012], ["Si", 0.6667, 1.0, 0.5012], ["Si", 0.8333, 0.3333, 0.5012], ["Si", 0.0, 0.6667, 0.5012], ["Si", 0.0, 0.1667, 0.5012], ["C", 0.1667, 0.6667, 0.4871], ["C", 0.3333, 0.0, 0.4871], ["C", 0.1667, 0.1667, 0.4871], ["C", 0.3333, 0.5, 0.4871], ["C", 0.5, 0.8333, 0.4871], ["C", 0.5, 0.3333, 0.4871], ["C", 0.6667, 0.6667, 0.4871], ["C", 0.8333, 0.0, 0.4871], ["C", 0.6667, 0.1667, 0.4871], ["C", 0.8333, 0.5, 0.4871], ["C", 0.0, 0.8333, 0.4871], ["C", 0.0, 0.3333, 0.4871], ["Si", 0.1667, 0.6667, 0.4448], ["Si", 0.3333, 0.0, 0.4448], ["Si", 0.1667, 0.1667, 0.4448], ["Si", 0.3333, 0.5, 0.4448], ["Si", 0.5, 0.8333, 0.4448], ["Si", 0.5, 0.3333, 0.4448], ["Si", 0.6667, 0.6667, 0.4448], ["Si", 0.8333, 0.0, 0.4448], ["Si", 0.6667, 0.1667, 0.4448], ["Si", 0.8333, 0.5, 0.4448], ["Si", 0.0, 0.8333, 0.4448], ["Si", 0.0, 0.3333, 0.4448], ["C", 1.0, 0.5, 0.4308], ["C", 0.1667, 0.8333, 0.4308], ["C", 0.0, 0.0, 0.4308], ["C", 0.1667, 0.3333, 0.4308], ["C", 0.3333, 0.6667, 0.4308], ["C", 0.3333, 0.1667, 0.4308], ["C", 0.5, 0.5, 0.4308], ["C", 0.6667, 0.8333, 0.4308], ["C", 0.5, 1.0, 0.4308], ["C", 0.6667, 0.3333, 0.4308], ["C", 0.8333, 0.6667, 0.4308], ["C", 0.8333, 0.1667, 0.4308], ["Si", 1.0, 0.5, 0.3884], ["Si", 0.1667, 0.8333, 0.3884], ["Si", 0.0, 0.0, 0.3884], ["Si", 0.1667, 0.3333, 0.3884], ["Si", 0.3333, 0.6667, 0.3884], ["Si", 0.3333, 0.1667, 0.3884], ["Si", 0.5, 0.5, 0.3884], ["Si", 0.6667, 0.8333, 0.3884], ["Si", 0.5, 1.0, 0.3884], ["Si", 0.6667, 0.3333, 0.3884], ["Si", 0.8333, 0.6667, 0.3884], ["Si", 0.8333, 0.1667, 0.3884], ["C", 0.1667, 0.6667, 0.3742], ["C", 0.3333, 0.0, 0.3742], ["C", 0.1667, 0.1667, 0.3742], ["C", 0.3333, 0.5, 0.3742], ["C", 0.5, 0.8333, 0.3742], ["C", 0.5, 0.3333, 0.3742], ["C", 0.6667, 0.6667, 0.3742], ["C", 0.8333, 0.0, 0.3742], ["C", 0.6667, 0.1667, 0.3742], ["C", 0.8333, 0.5, 0.3742], ["C", 0.0, 0.8333, 0.3742], ["C", 0.0, 0.3333, 0.3742], ["H", 0.1667, 0.6667, 0.3503], ["H", 0.3333, 0.0, 0.3503], ["H", 0.1667, 0.1667, 0.3503], ["H", 0.3333, 0.5, 0.3503], ["H", 0.5, 0.8333, 0.3503], ["H", 0.5, 0.3333, 0.3503], ["H", 0.6667, 0.6667, 0.3503], ["H", 0.8333, 0.0, 0.3503], ["H", 0.6667, 0.1667, 0.3503], ["H", 0.8333, 0.5, 0.3503], ["H", 0.0, 0.8333, 0.3503], ["H", 0.0, 0.3333, 0.3503], ["Si", 0.0029, 0.5052, 0.0008], ["Si", 0.1705, 0.8388, 0.0018], ["Si", 0.0079, 0.0103, 0.996], ["Si", 0.1688, 0.339, 0.0007], ["Si", 0.3344, 0.6731, 0.9998], ["Si", 0.3362, 0.1693, 0.0019], ["Si", 0.5012, 0.5007, 0.0012], ["Si", 0.6621, 0.831, 0.999], ["Si", 0.5023, 0.0039, 0.0011], ["Si", 0.6645, 0.3342, 0.9993], ["Si", 0.8285, 0.6702, 0.9982], ["Si", 0.8369, 0.178, 0.9987], ["C", 0.168, 0.6706, 0.015], ["C", 0.3365, 0.0038, 0.0155], ["C", 0.1692, 0.1712, 0.0141], ["C", 0.3353, 0.5059, 0.0138], ["C", 0.501, 0.8372, 0.0144], ["C", 0.5014, 0.3351, 0.0152], ["C", 0.6654, 0.6694, 0.015], ["C", 0.8348, 0.0041, 0.0104], ["C", 0.6685, 0.1704, 0.0141], ["C", 0.8325, 0.5028, 0.0127], ["C", 0.0001, 0.8385, 0.0121], ["C", 0.002, 0.3379, 0.0147], ["Si", 0.1669, 0.6671, 0.0568], ["Si", 0.334, 0.0006, 0.0572], ["Si", 0.1666, 0.1669, 0.0563], ["Si", 0.3337, 0.5013, 0.0563], ["Si", 0.5003, 0.8338, 0.0565], ["Si", 0.5006, 0.3336, 0.0569], ["Si", 0.6665, 0.6673, 0.0565], ["Si", 0.8339, 0.0007, 0.0549], ["Si", 0.6673, 0.1675, 0.0564], ["Si", 0.8328, 0.5006, 0.0557], ["Si", 0.9994, 0.8345, 0.0554], ["Si", 0.0, 0.3338, 0.0566], ["C", 0.1667, 0.5, 0.0704], ["C", 0.3333, 0.8333, 0.0704], ["C", 0.1667, 1.0, 0.0704], ["C", 0.3333, 0.3333, 0.0704], ["C", 0.5, 0.6667, 0.0704], ["C", 0.5, 0.1667, 0.0704], ["C", 0.6667, 0.5, 0.0704], ["C", 0.8333, 0.8333, 0.0704], ["C", 0.6667, 1.0, 0.0704], ["C", 0.8333, 0.3333, 0.0704], ["C", 0.0, 0.6667, 0.0704], ["C", 0.0, 0.1667, 0.0704], ["Si", 0.1667, 0.5, 0.1128], ["Si", 0.3333, 0.8333, 0.1128], ["Si", 0.1667, 1.0, 0.1128], ["Si", 0.3333, 0.3333, 0.1128], ["Si", 0.5, 0.6667, 0.1128], ["Si", 0.5, 0.1667, 0.1128], ["Si", 0.6667, 0.5, 0.1128], ["Si", 0.8333, 0.8333, 0.1128], ["Si", 0.6667, 1.0, 0.1128], ["Si", 0.8333, 0.3333, 0.1128], ["Si", 0.0, 0.6667, 0.1128], ["Si", 0.0, 0.1667, 0.1128], ["C", 0.1667, 0.6667, 0.127], ["C", 0.3333, 0.0, 0.127], ["C", 0.1667, 0.1667, 0.127], ["C", 0.3333, 0.5, 0.127], ["C", 0.5, 0.8333, 0.127], ["C", 0.5, 0.3333, 0.127], ["C", 0.6667, 0.6667, 0.127], ["C", 0.8333, 0.0, 0.127], ["C", 0.6667, 0.1667, 0.127], ["C", 0.8333, 0.5, 0.127], ["C", 0.0, 0.8333, 0.127], ["C", 0.0, 0.3333, 0.127], ["Si", 0.1667, 0.6667, 0.1693], ["Si", 0.3333, 0.0, 0.1693], ["Si", 0.1667, 0.1667, 0.1693], ["Si", 0.3333, 0.5, 0.1693], ["Si", 0.5, 0.8333, 0.1693], ["Si", 0.5, 0.3333, 0.1693], ["Si", 0.6667, 0.6667, 0.1693], ["Si", 0.8333, 0.0, 0.1693], ["Si", 0.6667, 0.1667, 0.1693], ["Si", 0.8333, 0.5, 0.1693], ["Si", 0.0, 0.8333, 0.1693], ["Si", 0.0, 0.3333, 0.1693], ["C", 1.0, 0.5, 0.1832], ["C", 0.1667, 0.8333, 0.1832], ["C", 0.0, 0.0, 0.1832], ["C", 0.1667, 0.3333, 0.1832], ["C", 0.3333, 0.6667, 0.1832], ["C", 0.3333, 0.1667, 0.1832], ["C", 0.5, 0.5, 0.1832], ["C", 0.6667, 0.8333, 0.1832], ["C", 0.5, 1.0, 0.1832], ["C", 0.6667, 0.3333, 0.1832], ["C", 0.8333, 0.6667, 0.1832], ["C", 0.8333, 0.1667, 0.1832], ["Si", 1.0, 0.5, 0.2257], ["Si", 0.1667, 0.8333, 0.2257], ["Si", 0.0, 0.0, 0.2257], ["Si", 0.1667, 0.3333, 0.2257], ["Si", 0.3333, 0.6667, 0.2257], ["Si", 0.3333, 0.1667, 0.2257], ["Si", 0.5, 0.5, 0.2257], ["Si", 0.6667, 0.8333, 0.2257], ["Si", 0.5, 1.0, 0.2257], ["Si", 0.6667, 0.3333, 0.2257], ["Si", 0.8333, 0.6667, 0.2257], ["Si", 0.8333, 0.1667, 0.2257], ["C", 0.1667, 0.6667, 0.2398], ["C", 0.3333, 0.0, 0.2398], ["C", 0.1667, 0.1667, 0.2398], ["C", 0.3333, 0.5, 0.2398], ["C", 0.5, 0.8333, 0.2398], ["C", 0.5, 0.3333, 0.2398], ["C", 0.6667, 0.6667, 0.2398], ["C", 0.8333, 0.0, 0.2398], ["C", 0.6667, 0.1667, 0.2398], ["C", 0.8333, 0.5, 0.2398], ["C", 0.0, 0.8333, 0.2398], ["C", 0.0, 0.3333, 0.2398], ["H", 0.1667, 0.6667, 0.2638], ["H", 0.3333, 0.0, 0.2638], ["H", 0.1667, 0.1667, 0.2638], ["H", 0.3333, 0.5, 0.2638], ["H", 0.5, 0.8333, 0.2638], ["H", 0.5, 0.3333, 0.2638], ["H", 0.6667, 0.6667, 0.2638], ["H", 0.8333, 0.0, 0.2638], ["H", 0.6667, 0.1667, 0.2638], ["H", 0.8333, 0.5, 0.2638], ["H", 0.0, 0.8333, 0.2638], ["H", 0.0, 0.3333, 0.2638], ["Al", 0.0136, 0.6086, 0.7717], ["Ta", 0.137, 0.8227, 0.8331], ["O", 0.9158, 0.3399, 0.7105], ["O", 0.9886, 0.0342, 0.8879], ["Al", 0.1754, 0.8362, 0.7295], ["Al", 0.4713, 0.1833, 0.7588], ["O", 0.512, 0.5725, 0.7537], ["O", 0.5037, 0.0088, 0.9636], ["O", 0.6523, 0.8154, 0.6509], ["O", 0.3207, 0.6843, 0.651], ["Ta", 0.0916, 0.2441, 0.8704], ["O", 0.5044, 0.7523, 0.8232], ["O", 0.801, 0.6706, 0.963], ["O", 0.0236, 0.6624, 0.8102], ["O", 0.6606, 0.5812, 0.701], ["O", 0.0237, 0.5158, 0.9643], ["O", 0.5615, 0.3724, 0.7357], ["O", 0.9903, 0.4304, 0.7836], ["O", 0.1616, 0.3381, 0.9643], ["Ta", 0.3608, 0.3817, 0.7408], ["O", 0.0442, 0.7216, 0.6997], ["O", 0.2419, 0.7106, 0.8591], ["O", 0.8294, 0.1992, 0.6519], ["O", 0.5254, 0.8684, 0.7644], ["Al", 0.3347, 0.0016, 0.9422], ["O", 0.1962, 0.5543, 0.6965], ["O", 0.1956, 0.7024, 0.7544], ["Ta", 0.9172, 0.2901, 0.8121], ["Al", 0.4966, 0.3334, 0.9401], ["Al", 0.6903, 0.5679, 0.7421], ["Al", 0.9182, 0.0255, 0.721], ["O", 0.1328, 0.5417, 0.9163], ["O", 0.0847, 0.9403, 0.8119], ["Al", 0.678, 0.0522, 0.7591], ["O", 0.0197, 0.7136, 0.924], ["Al", 0.6431, 0.7106, 0.8329], ["O", 0.1984, 0.0017, 0.9152], ["Al", 0.7805, 0.3593, 0.7323], ["O", 0.642, 0.3132, 0.9624], ["O", 0.8198, 0.3205, 0.914], ["O", 0.7419, 0.9825, 0.7318], ["O", 0.0501, 0.2379, 0.8275], ["O", 0.0547, 0.2611, 0.9145], ["Ta", 0.4944, 0.8221, 0.9306], ["Ta", 0.3586, 0.0144, 0.6773], ["O", 0.6736, 0.0119, 0.9233], ["O", 0.532, 0.8503, 0.8842], ["O", 0.0246, 0.4098, 0.8629], ["O", 0.2734, 0.4463, 0.8769], ["Al", 0.3514, 0.8471, 0.7718], ["O", 0.1971, 0.849, 0.9657], ["O", 0.5636, 0.5708, 0.8574], ["O", 0.0411, 0.0108, 0.6512], ["O", 0.576, 0.0477, 0.839], ["O", 0.328, 0.1593, 0.6503], ["Al", 0.8426, 0.3148, 0.8754], ["Al", 0.1271, 0.6548, 0.6744], ["O", 0.3219, 0.2243, 0.7627], ["Al", 0.6755, 0.1825, 0.9384], ["O", 0.3315, 0.6917, 0.9633], ["O", 0.7523, 0.8739, 0.853], ["O", 0.0303, 0.7932, 0.7576], ["Al", 0.3773, 0.702, 0.6892], ["Al", 0.159, 0.2068, 0.9388], ["O", 0.792, 0.1301, 0.7908], ["O", 0.5408, 0.7371, 0.7044], ["O", 0.7825, 0.3225, 0.8378], ["Al", 0.7016, 0.7468, 0.6813], ["O", 0.7644, 0.7575, 0.7498], ["Al", 0.8351, 0.3434, 0.672], ["O", 0.8753, 0.8763, 0.6967], ["Al", 0.6065, 0.7781, 0.7427], ["Al", 0.4675, 0.508, 0.89], ["O", 0.8496, 0.7087, 0.6523], ["Al", 0.0931, 0.3707, 0.711], ["Ta", 0.774, 0.9605, 0.8881], ["O", 0.2321, 0.1913, 0.862], ["O", 0.7952, 0.8083, 0.9133], ["Ta", 0.9343, 0.868, 0.7801], ["O", 0.3304, 0.8416, 0.9216], ["O", 0.9899, 0.5039, 0.6522], ["O", 0.5081, 0.4853, 0.965], ["O", 0.7783, 0.7513, 0.8061], ["O", 0.0093, 0.7919, 0.8669], ["O", 0.3179, 0.8585, 0.8102], ["O", 0.0374, 0.0407, 0.9597], ["Al", 0.1838, 0.5509, 0.879], ["O", 0.5307, 0.2174, 0.7954], ["O", 0.98, 0.0328, 0.7587], ["Ta", 0.359, 0.1454, 0.8827], ["O", 0.4827, 0.0026, 0.6485], ["O", 0.3453, 0.1641, 0.9649], ["O", 0.1807, 0.9952, 0.6964], ["O", 0.8329, 0.5207, 0.7534], ["O", 0.1618, 0.8255, 0.6503], ["O", 0.5264, 0.2639, 0.8621], ["Ta", 0.9986, 0.8512, 0.9053], ["Al", 0.0063, 0.8467, 0.676], ["O", 0.6275, 0.7987, 0.9628], ["O", 0.8407, 0.2182, 0.9627], ["O", 0.5957, 0.4845, 0.9145], ["O", 0.352, 0.3275, 0.6982], ["O", 0.3427, 0.9848, 0.7505], ["O", 0.3083, 0.9767, 0.8609], ["O", 0.4933, 0.65, 0.9183], ["O", 0.1966, 0.3971, 0.7433], ["O", 0.6629, 0.3344, 0.6494], ["O", 0.3302, 0.2831, 0.9167], ["Al", 0.1588, 0.6844, 0.9413], ["O", 0.488, 0.1547, 0.9194], ["Ta", 0.5608, 0.3856, 0.6839], ["Al", 0.5877, 0.2139, 0.8299], ["Al", 0.6535, 0.6439, 0.9391], ["O", 0.3266, 0.8397, 0.6984], ["O", 0.4897, 0.1752, 0.6968], ["O", 0.5208, 0.4853, 0.6512], ["Ta", 0.4445, 0.8549, 0.8458], ["Al", 0.9974, 0.3726, 0.9361], ["O", 0.0547, 0.1854, 0.7023], ["Al", 0.1763, 0.1786, 0.6742], ["O", 0.1741, 0.3157, 0.6512], ["O", 0.746, 0.4049, 0.6966], ["O", 0.6485, 0.1891, 0.7464], ["O", 0.8489, 0.1513, 0.8716]]}, "structure_after_r2scan": {"lattice_angstrom": [[9.228, 5.328, 0.0], [-9.228, 5.328, 0.0], [0.0, 0.0, 44.63]], "sites_fractional": [["Si", 0.9972, 0.4977, 0.6138], ["Si", 0.1643, 0.8305, 0.6122], ["Si", 0.0048, 0.0012, 0.6143], ["Si", 0.1677, 0.3292, 0.6157], ["Si", 0.3327, 0.6676, 0.6144], ["Si", 0.3314, 0.164, 0.6126], ["Si", 0.5031, 0.4968, 0.6149], ["Si", 0.6646, 0.8293, 0.6152], ["Si", 0.4985, 0.9989, 0.6121], ["Si", 0.6628, 0.3311, 0.6125], ["Si", 0.834, 0.672, 0.6152], ["Si", 0.8322, 0.1695, 0.6159], ["C", 0.1646, 0.6637, 0.5999], ["C", 0.3308, 0.9975, 0.599], ["C", 0.1672, 0.1664, 0.5991], ["C", 0.335, 0.5, 0.6021], ["C", 0.4999, 0.8322, 0.6001], ["C", 0.4974, 0.3305, 0.5993], ["C", 0.6664, 0.6648, 0.6002], ["C", 0.8338, 0.0006, 0.6024], ["C", 0.6659, 0.1657, 0.5995], ["C", 0.8322, 0.5014, 0.6008], ["C", 0.9998, 0.8331, 0.5995], ["C", 0.0015, 0.3333, 0.601], ["Si", 0.166, 0.6656, 0.5575], ["Si", 0.3325, 0.9996, 0.557], ["Si", 0.1666, 0.1667, 0.5574], ["Si", 0.3338, 0.5, 0.5586], ["Si", 0.5002, 0.8328, 0.5578], ["Si", 0.4993, 0.3329, 0.5573], ["Si", 0.6666, 0.6661, 0.558], ["Si", 0.8335, 0.0004, 0.5587], ["Si", 0.6668, 0.1664, 0.5575], ["Si", 0.8332, 0.5007, 0.5579], ["Si", 0.9996, 0.8332, 0.5575], ["Si", 0.0005, 0.3331, 0.5583], ["C", 0.1667, 0.5, 0.5436], ["C", 0.3333, 0.8333, 0.5436], ["C", 0.1667, 1.0, 0.5436], ["C", 0.3333, 0.3333, 0.5436], ["C", 0.5, 0.6667, 0.5436], ["C", 0.5, 0.1667, 0.5436], ["C", 0.6667, 0.5, 0.5436], ["C", 0.8333, 0.8333, 0.5436], ["C", 0.6667, 1.0, 0.5436], ["C", 0.8333, 0.3333, 0.5436], ["C", 0.0, 0.6667, 0.5436], ["C", 0.0, 0.1667, 0.5436], ["Si", 0.1667, 0.5, 0.5012], ["Si", 0.3333, 0.8333, 0.5012], ["Si", 0.1667, 1.0, 0.5012], ["Si", 0.3333, 0.3333, 0.5012], ["Si", 0.5, 0.6667, 0.5012], ["Si", 0.5, 0.1667, 0.5012], ["Si", 0.6667, 0.5, 0.5012], ["Si", 0.8333, 0.8333, 0.5012], ["Si", 0.6667, 1.0, 0.5012], ["Si", 0.8333, 0.3333, 0.5012], ["Si", 0.0, 0.6667, 0.5012], ["Si", 0.0, 0.1667, 0.5012], ["C", 0.1667, 0.6667, 0.4871], ["C", 0.3333, 0.0, 0.4871], ["C", 0.1667, 0.1667, 0.4871], ["C", 0.3333, 0.5, 0.4871], ["C", 0.5, 0.8333, 0.4871], ["C", 0.5, 0.3333, 0.4871], ["C", 0.6667, 0.6667, 0.4871], ["C", 0.8333, 0.0, 0.4871], ["C", 0.6667, 0.1667, 0.4871], ["C", 0.8333, 0.5, 0.4871], ["C", 0.0, 0.8333, 0.4871], ["C", 0.0, 0.3333, 0.4871], ["Si", 0.1667, 0.6667, 0.4448], ["Si", 0.3333, 0.0, 0.4448], ["Si", 0.1667, 0.1667, 0.4448], ["Si", 0.3333, 0.5, 0.4448], ["Si", 0.5, 0.8333, 0.4448], ["Si", 0.5, 0.3333, 0.4448], ["Si", 0.6667, 0.6667, 0.4448], ["Si", 0.8333, 0.0, 0.4448], ["Si", 0.6667, 0.1667, 0.4448], ["Si", 0.8333, 0.5, 0.4448], ["Si", 0.0, 0.8333, 0.4448], ["Si", 0.0, 0.3333, 0.4448], ["C", 1.0, 0.5, 0.4308], ["C", 0.1667, 0.8333, 0.4308], ["C", 0.0, 0.0, 0.4308], ["C", 0.1667, 0.3333, 0.4308], ["C", 0.3333, 0.6667, 0.4308], ["C", 0.3333, 0.1667, 0.4308], ["C", 0.5, 0.5, 0.4308], ["C", 0.6667, 0.8333, 0.4308], ["C", 0.5, 1.0, 0.4308], ["C", 0.6667, 0.3333, 0.4308], ["C", 0.8333, 0.6667, 0.4308], ["C", 0.8333, 0.1667, 0.4308], ["Si", 1.0, 0.5, 0.3884], ["Si", 0.1667, 0.8333, 0.3884], ["Si", 0.0, 0.0, 0.3884], ["Si", 0.1667, 0.3333, 0.3884], ["Si", 0.3333, 0.6667, 0.3884], ["Si", 0.3333, 0.1667, 0.3884], ["Si", 0.5, 0.5, 0.3884], ["Si", 0.6667, 0.8333, 0.3884], ["Si", 0.5, 1.0, 0.3884], ["Si", 0.6667, 0.3333, 0.3884], ["Si", 0.8333, 0.6667, 0.3884], ["Si", 0.8333, 0.1667, 0.3884], ["C", 0.1667, 0.6667, 0.3742], ["C", 0.3333, 0.0, 0.3742], ["C", 0.1667, 0.1667, 0.3742], ["C", 0.3333, 0.5, 0.3742], ["C", 0.5, 0.8333, 0.3742], ["C", 0.5, 0.3333, 0.3742], ["C", 0.6667, 0.6667, 0.3742], ["C", 0.8333, 0.0, 0.3742], ["C", 0.6667, 0.1667, 0.3742], ["C", 0.8333, 0.5, 0.3742], ["C", 0.0, 0.8333, 0.3742], ["C", 0.0, 0.3333, 0.3742], ["H", 0.1667, 0.6667, 0.3503], ["H", 0.3333, 0.0, 0.3503], ["H", 0.1667, 0.1667, 0.3503], ["H", 0.3333, 0.5, 0.3503], ["H", 0.5, 0.8333, 0.3503], ["H", 0.5, 0.3333, 0.3503], ["H", 0.6667, 0.6667, 0.3503], ["H", 0.8333, 0.0, 0.3503], ["H", 0.6667, 0.1667, 0.3503], ["H", 0.8333, 0.5, 0.3503], ["H", 0.0, 0.8333, 0.3503], ["H", 0.0, 0.3333, 0.3503], ["Si", 0.0016, 0.5013, 0.0008], ["Si", 0.1692, 0.8349, 0.0017], ["Si", 0.0063, 0.0057, 0.9961], ["Si", 0.1665, 0.3352, 0.0004], ["Si", 0.333, 0.6689, 0.0], ["Si", 0.3345, 0.1665, 0.0016], ["Si", 0.5004, 0.497, 0.0011], ["Si", 0.6609, 0.8272, 0.9991], ["Si", 0.5015, 0.0006, 0.0012], ["Si", 0.664, 0.3305, 0.9994], ["Si", 0.8281, 0.6672, 0.9983], ["Si", 0.8357, 0.1731, 0.9991], ["C", 0.1667, 0.6672, 0.0149], ["C", 0.3353, 0.0013, 0.0151], ["C", 0.1679, 0.1684, 0.0138], ["C", 0.334, 0.5018, 0.0134], ["C", 0.4999, 0.834, 0.0142], ["C", 0.5004, 0.3316, 0.015], ["C", 0.6647, 0.6661, 0.0148], ["C", 0.8335, 0.0003, 0.0103], ["C", 0.6678, 0.1671, 0.0141], ["C", 0.8319, 0.5, 0.0125], ["C", 0.9995, 0.8352, 0.012], ["C", 0.0008, 0.3345, 0.0147], ["Si", 0.1666, 0.6665, 0.0567], ["Si", 0.3339, 0.0004, 0.057], ["Si", 0.1664, 0.1666, 0.0562], ["Si", 0.3334, 0.5005, 0.0562], ["Si", 0.5, 0.8332, 0.0564], ["Si", 0.5003, 0.3329, 0.0568], ["Si", 0.6663, 0.6667, 0.0564], ["Si", 0.8336, 0.9998, 0.0549], ["Si", 0.667, 0.1668, 0.0564], ["Si", 0.8327, 0.4999, 0.0557], ["Si", 0.9993, 0.8339, 0.0554], ["Si", 0.9999, 0.3333, 0.0565], ["C", 0.1667, 0.5, 0.0704], ["C", 0.3333, 0.8333, 0.0704], ["C", 0.1667, 1.0, 0.0704], ["C", 0.3333, 0.3333, 0.0704], ["C", 0.5, 0.6667, 0.0704], ["C", 0.5, 0.1667, 0.0704], ["C", 0.6667, 0.5, 0.0704], ["C", 0.8333, 0.8333, 0.0704], ["C", 0.6667, 1.0, 0.0704], ["C", 0.8333, 0.3333, 0.0704], ["C", 0.0, 0.6667, 0.0704], ["C", 0.0, 0.1667, 0.0704], ["Si", 0.1667, 0.5, 0.1128], ["Si", 0.3333, 0.8333, 0.1128], ["Si", 0.1667, 1.0, 0.1128], ["Si", 0.3333, 0.3333, 0.1128], ["Si", 0.5, 0.6667, 0.1128], ["Si", 0.5, 0.1667, 0.1128], ["Si", 0.6667, 0.5, 0.1128], ["Si", 0.8333, 0.8333, 0.1128], ["Si", 0.6667, 1.0, 0.1128], ["Si", 0.8333, 0.3333, 0.1128], ["Si", 0.0, 0.6667, 0.1128], ["Si", 0.0, 0.1667, 0.1128], ["C", 0.1667, 0.6667, 0.127], ["C", 0.3333, 0.0, 0.127], ["C", 0.1667, 0.1667, 0.127], ["C", 0.3333, 0.5, 0.127], ["C", 0.5, 0.8333, 0.127], ["C", 0.5, 0.3333, 0.127], ["C", 0.6667, 0.6667, 0.127], ["C", 0.8333, 0.0, 0.127], ["C", 0.6667, 0.1667, 0.127], ["C", 0.8333, 0.5, 0.127], ["C", 0.0, 0.8333, 0.127], ["C", 0.0, 0.3333, 0.127], ["Si", 0.1667, 0.6667, 0.1693], ["Si", 0.3333, 0.0, 0.1693], ["Si", 0.1667, 0.1667, 0.1693], ["Si", 0.3333, 0.5, 0.1693], ["Si", 0.5, 0.8333, 0.1693], ["Si", 0.5, 0.3333, 0.1693], ["Si", 0.6667, 0.6667, 0.1693], ["Si", 0.8333, 0.0, 0.1693], ["Si", 0.6667, 0.1667, 0.1693], ["Si", 0.8333, 0.5, 0.1693], ["Si", 0.0, 0.8333, 0.1693], ["Si", 0.0, 0.3333, 0.1693], ["C", 1.0, 0.5, 0.1832], ["C", 0.1667, 0.8333, 0.1832], ["C", 0.0, 0.0, 0.1832], ["C", 0.1667, 0.3333, 0.1832], ["C", 0.3333, 0.6667, 0.1832], ["C", 0.3333, 0.1667, 0.1832], ["C", 0.5, 0.5, 0.1832], ["C", 0.6667, 0.8333, 0.1832], ["C", 0.5, 1.0, 0.1832], ["C", 0.6667, 0.3333, 0.1832], ["C", 0.8333, 0.6667, 0.1832], ["C", 0.8333, 0.1667, 0.1832], ["Si", 1.0, 0.5, 0.2257], ["Si", 0.1667, 0.8333, 0.2257], ["Si", 0.0, 0.0, 0.2257], ["Si", 0.1667, 0.3333, 0.2257], ["Si", 0.3333, 0.6667, 0.2257], ["Si", 0.3333, 0.1667, 0.2257], ["Si", 0.5, 0.5, 0.2257], ["Si", 0.6667, 0.8333, 0.2257], ["Si", 0.5, 1.0, 0.2257], ["Si", 0.6667, 0.3333, 0.2257], ["Si", 0.8333, 0.6667, 0.2257], ["Si", 0.8333, 0.1667, 0.2257], ["C", 0.1667, 0.6667, 0.2398], ["C", 0.3333, 0.0, 0.2398], ["C", 0.1667, 0.1667, 0.2398], ["C", 0.3333, 0.5, 0.2398], ["C", 0.5, 0.8333, 0.2398], ["C", 0.5, 0.3333, 0.2398], ["C", 0.6667, 0.6667, 0.2398], ["C", 0.8333, 0.0, 0.2398], ["C", 0.6667, 0.1667, 0.2398], ["C", 0.8333, 0.5, 0.2398], ["C", 0.0, 0.8333, 0.2398], ["C", 0.0, 0.3333, 0.2398], ["H", 0.1667, 0.6667, 0.2638], ["H", 0.3333, 0.0, 0.2638], ["H", 0.1667, 0.1667, 0.2638], ["H", 0.3333, 0.5, 0.2638], ["H", 0.5, 0.8333, 0.2638], ["H", 0.5, 0.3333, 0.2638], ["H", 0.6667, 0.6667, 0.2638], ["H", 0.8333, 0.0, 0.2638], ["H", 0.6667, 0.1667, 0.2638], ["H", 0.8333, 0.5, 0.2638], ["H", 0.0, 0.8333, 0.2638], ["H", 0.0, 0.3333, 0.2638], ["Al", 0.0068, 0.5887, 0.773], ["Ta", 0.1315, 0.8054, 0.834], ["O", 0.9152, 0.33, 0.7105], ["O", 0.9834, 0.0182, 0.887], ["Al", 0.1684, 0.8114, 0.7309], ["Al", 0.4643, 0.1629, 0.7584], ["O", 0.5087, 0.5585, 0.7534], ["O", 0.5035, 0.0046, 0.9634], ["O", 0.6501, 0.8082, 0.6509], ["O", 0.3152, 0.6779, 0.651], ["Ta", 0.0894, 0.229, 0.8702], ["O", 0.4965, 0.7294, 0.8231], ["O", 0.8025, 0.6679, 0.9628], ["O", 0.0157, 0.6444, 0.8112], ["O", 0.6619, 0.5699, 0.7009], ["O", 0.0236, 0.5081, 0.9642], ["O", 0.5575, 0.3589, 0.7355], ["O", 0.9877, 0.4134, 0.7843], ["O", 0.155, 0.3298, 0.9637], ["Ta", 0.3578, 0.3669, 0.7412], ["O", 0.0456, 0.7162, 0.6993], ["O", 0.2357, 0.6931, 0.859], ["O", 0.8285, 0.1952, 0.6516], ["O", 0.521, 0.8519, 0.7642], ["Al", 0.334, 0.9932, 0.9425], ["O", 0.1945, 0.5431, 0.6962], ["O", 0.1894, 0.6816, 0.7554], ["Ta", 0.9147, 0.2731, 0.8129], ["Al", 0.4992, 0.3269, 0.9403], ["Al", 0.687, 0.5525, 0.7421], ["Al", 0.9156, 0.0112, 0.7214], ["O", 0.1323, 0.5291, 0.9164], ["O", 0.0826, 0.9235, 0.8121], ["Al", 0.6738, 0.036, 0.7595], ["O", 0.0215, 0.7042, 0.9241], ["Al", 0.6357, 0.689, 0.8339], ["O", 0.1968, 0.9958, 0.9155], ["Al", 0.7759, 0.3415, 0.7323], ["O", 0.6408, 0.3056, 0.9623], ["O", 0.819, 0.3066, 0.9138], ["O", 0.7392, 0.9675, 0.7322], ["O", 0.0492, 0.2209, 0.8272], ["O", 0.0537, 0.2462, 0.9142], ["Ta", 0.4907, 0.8085, 0.9306], ["Ta", 0.3532, 0.0037, 0.6776], ["O", 0.6688, 0.0008, 0.9225], ["O", 0.5275, 0.8344, 0.8843], ["O", 0.0202, 0.3946, 0.8622], ["O", 0.2672, 0.4304, 0.8764], ["Al", 0.3468, 0.8277, 0.7723], ["O", 0.1968, 0.8421, 0.9655], ["O", 0.5531, 0.5489, 0.8583], ["O", 0.0367, 0.0031, 0.6505], ["O", 0.5705, 0.026, 0.838], ["O", 0.3281, 0.1551, 0.6502], ["Al", 0.8392, 0.2989, 0.8755], ["Al", 0.1313, 0.6501, 0.6739], ["O", 0.3174, 0.2045, 0.7617], ["Al", 0.6753, 0.1727, 0.9389], ["O", 0.3287, 0.6832, 0.9631], ["O", 0.7427, 0.8544, 0.8534], ["O", 0.0238, 0.772, 0.7584], ["Al", 0.3764, 0.6898, 0.6889], ["Al", 0.1639, 0.1985, 0.9391], ["O", 0.7885, 0.1148, 0.7909], ["O", 0.5388, 0.7229, 0.7041], ["O", 0.7771, 0.303, 0.8377], ["Al", 0.7027, 0.7331, 0.6798], ["O", 0.7611, 0.7411, 0.75], ["Al", 0.8361, 0.3382, 0.6721], ["O", 0.8732, 0.8641, 0.6966], ["Al", 0.6045, 0.7634, 0.7424], ["Al", 0.4591, 0.4855, 0.8915], ["O", 0.8453, 0.7028, 0.652], ["Al", 0.0918, 0.3592, 0.7106], ["Ta", 0.7695, 0.9466, 0.8881], ["O", 0.2308, 0.176, 0.8622], ["O", 0.7911, 0.7969, 0.9132], ["Ta", 0.9287, 0.8489, 0.7808], ["O", 0.3295, 0.8333, 0.9215], ["O", 0.989, 0.5002, 0.6521], ["O", 0.509, 0.48, 0.9649], ["O", 0.7722, 0.7317, 0.8068], ["O", 0.0075, 0.7808, 0.8679], ["O", 0.3115, 0.8396, 0.8103], ["O", 0.0364, 0.0328, 0.9596], ["Al", 0.1786, 0.5343, 0.8791], ["O", 0.5254, 0.1928, 0.7947], ["O", 0.9762, 0.0132, 0.759], ["Ta", 0.3586, 0.1308, 0.8824], ["O", 0.479, 0.9978, 0.6485], ["O", 0.3406, 0.1616, 0.964], ["O", 0.1777, 0.9959, 0.6943], ["O", 0.8279, 0.5019, 0.7537], ["O", 0.1587, 0.8208, 0.65], ["O", 0.5248, 0.2459, 0.8614], ["Ta", 0.9959, 0.8407, 0.9065], ["Al", 0.0061, 0.8409, 0.6754], ["O", 0.6249, 0.7921, 0.9627], ["O", 0.8391, 0.2084, 0.9627], ["O", 0.6007, 0.4778, 0.915], ["O", 0.3509, 0.3204, 0.6983], ["O", 0.3348, 0.9626, 0.75], ["O", 0.3061, 0.961, 0.861], ["O", 0.4865, 0.6346, 0.9185], ["O", 0.1937, 0.3826, 0.7429], ["O", 0.6609, 0.3304, 0.6493], ["O", 0.3373, 0.2853, 0.9157], ["Al", 0.1594, 0.674, 0.9415], ["O", 0.4855, 0.1456, 0.9194], ["Ta", 0.5575, 0.3754, 0.6838], ["Al", 0.5842, 0.1931, 0.8294], ["Al", 0.6519, 0.6349, 0.9395], ["O", 0.3213, 0.8258, 0.6979], ["O", 0.4843, 0.1647, 0.6969], ["O", 0.5211, 0.4826, 0.6514], ["Ta", 0.4391, 0.8343, 0.8456], ["Al", 0.0009, 0.3594, 0.9373], ["O", 0.0505, 0.1722, 0.7025], ["Al", 0.1721, 0.1662, 0.674], ["O", 0.1707, 0.3066, 0.6515], ["O", 0.7404, 0.3888, 0.6971], ["O", 0.642, 0.1698, 0.7453], ["O", 0.8465, 0.1366, 0.8705]]}, "definitions": "The barrier for holes is the channel's valence edge less the insulator's, and that for electrons is the insulator's conduction edge less the channel's. By our own rule, the glass's valence edge passes over one filled level for every 20 anions, which in oxides usually puts it 0.2 to 0.7 eV under the highest, and with nitrogen can put it further. Its conduction edge passes over up to as many empty levels that are spread over fewer than ten atoms.", "run_times": ["r²SCAN and HSE06 on the channel's crystal (8 atoms): 8 s on 16 vCPUs (Intel Xeon).", "melt, quench and vibrations of the glass with PET-MAD, 6 runs (112 atoms): 2,034 to 2,178 s each on 4 vCPUs (AMD EPYC).", "r²SCAN relaxation of the glass in the DFT code, 6 runs (112 atoms): 104 to 454 s each on 16 vCPUs (AMD EPYC, Intel Xeon).", "levels of the glass in the DFT code, once with HSE06 and twice with dielectric-dependent PBE0, 6 runs (112 atoms): 170 to 621 s each on 16 vCPUs (AMD EPYC, Intel Xeon).", "melt and quench of the insulator on the channel with PET-MAD, 10 runs (292 atoms): 1,014 to 2,897 s each on 16 vCPUs (AMD EPYC, Intel Xeon).", "r²SCAN relaxation of the stack in the DFT code, 10 runs (388 atoms): 188 to 402 s each on 16 vCPUs (AMD EPYC, Intel Xeon)."]}